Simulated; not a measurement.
{"film": "amorphous In–Ga–Zn oxide (In:Ga:Zn = 2:1:2)", "defect": "an oxygen vacancy", "method": "Plane-wave PAW DFT in VASP 6.6.1, with the potentials In_d, Ga_d_GW, Zn, O and H, at 450 eV, in a periodic amorphous cell of about 72 metal atoms, made self-consistent at the one k-point (¼, ¼, ¼). Each run begins with a rough one in PBEsol, which in a charged cell gives a BRMIX warning, as it starts from neutral atoms. Every run is a single point at a structure that r²SCAN relaxed in our DFT code, in a cell that a learned potential had quenched. A defect's structure is a minimum from a search about one site. It needn't be the lowest there, nor its charge the stable one. The cell has one defect for about 100 O, and a uniform background cancels any charge. Its O are matched to the perfect film's by the least movement, which also names any vacant site, and a distance from the defect is from the nearest of that site and its H. r²SCAN and LAK are meta-GGAs, and HSE06 is a screened hybrid. A shift is a core electron's binding energy, as XPS sees it, less its element's mean in the perfect cell. An initial-state shift has no hole, and is that of the depth of r²SCAN's 1s level, for the metals too. A shift with the hole comes from the cost in total energy of taking an electron from one atom's O 1s, In 3d, Ga 2p or Zn 2p shell and out of the cell, while the valence electrons relax, without spin, and the atoms and the other core electrons are held. That cost less the 1s level's depth is set against its mean over eight O, or two atoms of that metal, drawn at random from the perfect cell, and the difference is added to the initial-state shift. A defect's cell is aligned with the perfect one on the levels of the half of the atoms that lie furthest from the defect. The atoms described are any hydroxyl's O, the nearest metal to any H on metal and, where electrons are trapped, the nearby metal or pair of metals whose spheres gain most s electrons in r²SCAN. Beside an H, those must also match the metals that hold the electrons in our DFT code. If that leaves no O or no metal, the most changed one is added, which is that within 4 Å whose 1s level the defect moves most, up or down. In, Ga and Zn count as bonded to O within 2.65, 2.35 and 2.5 Å, and to H within 2.45, 2.2 and 2.25, and H to O within 1.3.", "film's_making": "The film is modelled by 7 cubic, periodic and stoichiometric cells of 161 atoms, with no surface and no hydrogen of their own. A learned potential cooled each from a melt, at 10 K/ps from 1,900 to 700 K, at no pressure. 1 more of this film's cells was dropped for beginning to crystallise. r²SCAN relaxed the cells to zero pressure, though a cube keeps a shear stress of about 1 GPa, and aged them: it put a vacancy (neutral, and +2) or a proton at each O, or a hydride beside each metal atom, relaxed, undid that and relaxed again, and kept any form that was over 0.04 eV lower with no O–O or metal–metal bond. A wider search can still find lower ones. A sputtered or ALD film isn't made so, and its structure may differ.", "known_errors": "An initial-state shift can have the wrong sign beside a defect: in our first 450 or so defects, r²SCAN's hole added 0.4 to 1.0 eV at a hydroxyl, and took 0.3 to 1.0 eV from a metal with trapped electrons, 0.2 ± 0.1 from a hydride's metal and 0.1 ± 0.2 from an O beside a vacancy. Beside a charged defect that was alone, with no free carriers, the shifts would be roughly 0.2 eV higher for each positive charge and lower for each negative one, which can be 100% of them, and that isn't added. The few drawn atoms leave the zero of the shifts with a hole unsure by about 0.04 eV, or 8% of a shift of 0.5 eV. In five defects' cells, a cutoff of 600 eV or four k-points moved r²SCAN's shifts by at most 0.01 eV, or 2% of their mean size. Between gases, such shifts were within about 5% of those of PySCF with all electrons, though each metal had only two or three gases. No larger cell was tried, and no second code has repeated a film.", "lab_check": "Against hydroxyls' measured O 1s shifts in eight crystalline hydroxides and oxyhydroxides, r²SCAN's were 14% (0.16 eV) off on average, mostly too small, which passes our bar of 25%. LAK's and HSE06's were 12% off. In amorphous InGaZnO₄, ZnGa₂O₄ and ZnAl₂O₄, seven separations of O 1s from a metal's line, less the same in that metal's own oxide, were 92% (0.23 eV) off in r²SCAN, which misses that bar, though the sources themselves scatter by 0.1 to 0.3 eV. The shifts of metal–metal bonds in GaSe and InSe had the right sign and were 33% too small, but are too few for a test. No shift at a vacancy or a hydride was checked.", "series": "XPS shifts: oxygen vacancies in amorphous In–Ga–Zn oxide (In:Ga:Zn = 2:1:2)", "cell": {"name": "cell 5, site 157", "atoms_with_no_defect": "In28 Ga14 Zn28 O91", "side_Å": 12.76, "film's_density_g/cm³": 6.03}, "charge": "0", "metals_about_the_vacant_site_in_the_perfect_film": "InGaZn", "atoms_within_4_Å_of_the_defect_or_described_below,_by_their_numbers_in_this_cell,_xyz_in_Å": "the vacant site: 0.00 0.00 0.00; Ga 32: -0.48 0.43 -1.46; In 12: 1.33 -0.92 0.10; Zn 47: 0.88 1.71 0.52; O 137: -1.82 1.63 -1.08; O 138: 0.80 -2.04 1.75; O 78: 1.28 1.13 2.33; O 103: 1.21 -1.92 -1.81; O 151: -1.39 -0.92 -2.46; O 106: 2.11 2.30 -0.78; O 97: 0.29 1.11 -3.01; In 9: 0.43 -0.60 3.22; O 102: -0.32 3.19 0.97; Zn 42: -2.24 2.54 0.57; O 98: -1.63 -1.41 2.69; O 107: 3.33 -0.82 0.35; Ga 35: -0.51 -2.68 -2.19; O 76: -3.33 -0.77 0.77; In 13: -2.31 -2.75 1.11; O 74: -1.84 -3.14 -0.96; Ga 39: -2.95 -0.06 2.42", "atoms": [{"line": "O 1s of atom 151", "is": "the most changed O within 4 Å", "neighbours_(and_how_many_O_each_metal_has)": "Ga at 1.91 Å (3 O), Ga at 1.98 Å (5 O), Zn at 2.03 Å (4 O), In at 2.29 Å (6 O)", "from_the_defect_Å": 2.97, "in_the_perfect_film": "Ga at 1.88 Å (4 O), Ga at 1.90 Å (4 O), Zn at 2.04 Å (4 O), In at 2.29 Å (5 O)", "moved_from_there_Å": 0.22, "initial-state_shift_in_r²SCAN_eV": 0.43, "of_which_the_change_from_the_perfect_film_eV": -0.41, "shift_with_the_hole_eV": {"r²SCAN": 0.42, "LAK": 0.4, "HSE06": 0.43}}, {"line": "In 3d of atom 12", "is": "a metal with a share of the trapped electrons", "neighbours": "O at 2.02, 2.06 and 2.16 Å; nearest metal Zn at 2.70 Å", "from_the_defect_Å": 1.62, "in_the_perfect_film": "O at 2.04, 2.04, 2.10, 2.14 and 2.29 Å; nearest metal Zn at 3.17 Å", "moved_from_there_Å": 0.59, "s_electrons_gained_in_r²SCAN": 0.09, "initial-state_shift_in_r²SCAN_eV": 0.43, "of_which_the_change_from_the_perfect_film_eV": 0.65, "shift_with_the_hole_eV": {"r²SCAN": 0.02, "LAK": -0.01, "HSE06": 0.0}}, {"line": "Ga 2p of atom 32", "is": "a metal with a share of the trapped electrons", "neighbours": "O at 1.85, 1.85 and 1.91 Å; nearest metal Zn at 2.72 Å", "from_the_defect_Å": 1.6, "in_the_perfect_film": "O at 1.80, 1.83, 1.83 and 1.90 Å; nearest metal Zn at 2.95 Å", "moved_from_there_Å": 0.24, "s_electrons_gained_in_r²SCAN": 0.06, "initial-state_shift_in_r²SCAN_eV": 0.4, "of_which_the_change_from_the_perfect_film_eV": 0.34, "shift_with_the_hole_eV": {"r²SCAN": -0.08, "LAK": -0.1, "HSE06": -0.06}}], "other_atoms_within_4_Å": {"columns": "the atom (and its neighbours), its distance from the defect in Å, its initial-state shift in r²SCAN, and the change in that from the perfect film, in eV", "rows": ["Zn 47 (3 O, was 4 O) 1.99 1.00 1.11", "O 137 (Ga2Zn) 2.67 0.28 -0.13", "O 138 (In3) 2.81 -0.21 0.12", "O 78 (In2Zn) 2.89 0.36 0.24", "O 103 (In2GaZn) 2.91 0.54 -0.13", "O 106 (InGaZn) 3.21 -0.33 -0.12", "O 97 (In2Ga) 3.22 -0.16 -0.14", "In 9 (5 O) 3.30 -0.13 0.07", "O 102 (GaZn3) 3.36 0.70 0.18", "Zn 42 (4 O) 3.43 0.21 0.00", "O 98 (In3Ga) 3.44 0.16 0.15", "O 107 (In2Zn) 3.45 -0.66 -0.02", "Ga 35 (5 O, was 4 O) 3.50 0.06 -0.26", "O 76 (In2Ga) 3.50 -0.22 0.03", "In 13 (5 O) 3.76 0.33 -0.10", "O 74 (In2Ga) 3.76 0.12 -0.22", "Ga 39 (4 O) 3.82 0.01 0.07"]}, "initial-state_shifts_in_r²SCAN_of_the_cell's_90_O": {"mean_change_from_the_perfect_film_of_the_12_within_4_Å_eV": -0.04, "greatest_eV": {"here": 1.09, "at_the_same_sites_in_the_perfect_film": 1.16}, "number_over_+0.8_eV": {"here": 2, "at_the_same_sites_in_the_perfect_film": 4}}, "mean_seconds_for_one_hole_on_16_vCPUs,_with_the_last_two_starting_from_r²SCAN's_orbitals": {"the start in PBEsol": 245, "r²SCAN": 394, "LAK": 513, "HSE06": 2641}, "run_times": ["r²SCAN ground state, with core levels and field gradients, in VASP, 2 runs (160 to 161 atoms): 534 to 564 s each on 16 vCPUs (AMD EPYC, Intel Xeon).", "single points with a core hole in r²SCAN, then LAK, then HSE06, in VASP, 3 runs (160 atoms): 3,400 to 4,544 s each on 16 vCPUs (AMD EPYC, Intel Xeon).", "LAK ground state, with core levels and field gradients, in VASP (160 atoms): 632 s on 16 vCPUs (Intel Xeon).", "HSE06 ground state, with core levels and field gradients, in VASP (160 atoms): 2,800 s on 16 vCPUs (Intel Xeon)."]}